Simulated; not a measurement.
{"formula": "TiNi", "space_group": "Pm-3m", "property": "relaxed structure and ground state", "method": {"name": "r²SCANh", "program": "dft", "in_general": "The crystal is relaxed with density functional theory in a plane-wave PAW code, using r²SCANh, a hybrid of r²SCAN with a tenth of exact exchange, with spin. DFT starts from a learned potential's guess (PET-MAD or PET-OMat) where that lies near the starting structure, and from the starting structure too where the guess goes far. A few collinear magnetic orders are tried wherever a moment survives, and the relaxation keeps the starting symmetry unless such an order lowers it. All this is at 0 K, for perfectly ordered crystals, without zero-point energy, spin–orbit coupling, a Hubbard U or long-range dispersion forces. Here r²SCAN relaxes each crystal first and searches its magnetic orders. r²SCANh then relaxes it again on a coarser k-mesh, and its energy is corrected to the usual mesh by the change that r²SCAN shows between the two. That leaves an error of about 2 meV per atom in an insulator, and up to 20 in a metal. Where both functionals give a crystal no moments and a gap of over 0.15 eV, and r²SCAN shows that the coarser mesh displaces its structure, that is corrected in the same way.", "caveats": ["Elemental Ni's magnetic order and energy are in doubt, since its d orbitals have several states. In our tests in HSE06, a ferromagnet of lower symmetry lay 0.05 eV per atom below the cubic one that was compared."]}, "notes": ["r²SCANh began from r²SCAN's result, and ran on a coarser k-mesh. Its energy is corrected to the usual mesh by the change that r²SCAN shows between the two, which in a metal leaves it uncertain by 5 to 20 meV per atom.", "Elemental Ni's magnetic order and energy are in doubt, since its d orbitals have several states. In our tests in HSE06, a ferromagnet of lower symmetry lay 0.05 eV per atom below the cubic one that was compared."], "caution": "Some of these results are doubtful; see the notes after them.", "structure": {"cell": {"a": 3.014}, "sites": [["Ti", "1a", 0, 0, 0], ["Ni", "1b", 0.5, 0.5, 0.5]], "relaxed_in": "r²SCANh", "starting_structure": "a calculated one from the Materials Project", "before_relaxation": {"space_group": "Pm-3m", "cell": {"a": 2.988}, "sites": [["Ti", "1a", 0, 0, 0], ["Ni", "1b", 0.5, 0.5, 0.5]]}}, "values": {"volume_Å3_per_atom": 13.69, "density_g_per_cm3": 6.46, "formation_energy_eV_per_atom": -0.381, "band_gap_eV": 0.0, "magnetic_order": "ferromagnetic", "net_spin_moment_μB_per_formula_unit": 1.99, "largest_atomic_spin_moment_μB": 1.12}, "notes_on_the_results": {"notes": ["Relaxed TiNi: space group Pm-3m, 2 atoms in the primitive cell, 13.69 Å³ per atom, 6.46 g/cm³", "Neighbours: Ti has 8 Ni at 2.61 Å and 6 Ti at 3.01 Å. Ni has 8 Ti at 2.61 Å and 6 Ni at 3.01 Å.", "Formation energy: −0.381 eV per atom, from ω-Ti (space group P6/mmm, ferrimagnetic in the lowest state that our search found in r²SCANh, unlike the real metal; r²SCANh puts this form 41 meV per atom lower than hcp Ti) and ferromagnetic fcc Ni (space group Fm-3m).", "Magnetism: ferromagnetic, with a net moment of 1.99 μB per formula unit (μ₀M = 0.846 T). The moments within atomic spheres, whose radii are about 0.4 of each atom's shortest bond and so grow with it, are Ti 0.71, Ni 1.12 μB. r²SCAN gives smaller moments or none. These came from a start with parallel high spins in r²SCANh, which ended 97 meV per atom below its run from r²SCAN's state, before any atom moved. Opposed spins of that size weren't tried, so they may lie lower.", "The d or f electrons can settle in several states. Started with a U on them, they end 96 meV per atom lower than from the usual start, before r²SCANh moves any atom, and that state is given. The U itself isn't in the result. In a magnetic alloy or element, r²SCANh has several states of the d orbitals, and one of lower symmetry may lie below this one. In our tests in HSE06 one did in four of eight such metals, by 0.04 to 0.21 eV per atom.", "r²SCAN had relaxed the crystal to 13.34 Å³ per atom.", "Band gap (r²SCANh): none, so it is a metal."], "on_the_method": {"caveats": ["The U itself isn't in the result. In a magnetic alloy or element, r²SCANh has several states of the d orbitals, and one of lower symmetry may lie below this one. In our tests in HSE06 one did in four of eight such metals, by 0.04 to 0.21 eV per atom."]}}, "run_times": {"this_calculation": ["r²SCAN single point, 16 runs: from 3 s (2 atoms, 2,048 k-points, light settings) to 11 s (2 atoms, 8,788 k-points, spin-polarised) on 4 vCPUs (AMD EPYC), summing to 97 s.", "r²SCAN relaxation, 3 runs (2 atoms, 4 steps): from 7 s (8,788 k-points) to 10 s (3,456 k-points, spin-polarised) on 4 vCPUs (AMD EPYC), summing to 25 s.", "r²SCANh single point, 3 runs (2 atoms, 1,458 k-points): from 42 s to 81 s (both of those: spin-polarised) on 16 vCPUs, summing to 2.9 min.", "r²SCANh relaxation (2 atoms, 1,458 k-points, spin-polarised, 4 steps): 5.9 min on 16 vCPUs (AMD EPYC).", "Together these used 2.5 vCPU-hours."]}}